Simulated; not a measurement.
{"formula": "SmPd2Al3", "space_group": "P6/mmm", "property": "relaxed structure and ground state", "method": {"name": "PBE", "program": "our DFT code", "in_general": "The crystal is relaxed with density functional theory in our DFT code, a plane-wave PAW code, using PBE, a GGA functional, with spin. DFT starts from a learned potential's guess (PET-MAD or PET-OMat) where that lies near the starting structure, and from the starting structure too where the guess goes far. A few collinear magnetic orders are tried wherever a moment survives, and the relaxation keeps the starting symmetry unless such an order lowers it. All this is at 0 K, for perfectly ordered crystals, without zero-point energy, spin–orbit coupling, a Hubbard U or long-range dispersion forces.", "caveats": ["Holding 4f in the core can leave false steps in formation energy against La and Lu, which keep it in the valence. We haven't measured them in PBE. A frozen 4f shell overstates the lanthanides' contraction. In our r²SCAN tests against measured cells, insulators' volumes were typically 2% too large with Pr or Nd and 1 to 2% too small with Dy to Tm, against 0.5% too large with Y, La or Lu.", "Our PAW files hold the 4f electrons of Sm in the core, as those of a trivalent ion, so its 4f moments and levels are left out unless a method treats that shell by name."]}, "notes": ["Sm is calculated as trivalent, with its 4f electrons held in the core, so their moment and levels are left out. Its PAW file is pslibrary's, regenerated by Quantum ESPRESSO 7.5's atomic code with an added f projector that was set by agreement with VASP.", "Holding 4f in the core can leave false steps in formation energy against La and Lu, which keep it in the valence. We haven't measured them in PBE. A frozen 4f shell overstates the lanthanides' contraction. In our r²SCAN tests against measured cells, insulators' volumes were typically 2% too large with Pr or Nd and 1 to 2% too small with Dy to Tm, against 0.5% too large with Y, La or Lu."], "structure": {"cell": {"a": 5.446, "c": 4.231}, "sites": [["Sm", "1a", 0, 0, 0], ["Pd", "2c", "1/3", "2/3", 0], ["Al", "3g", 0.5, 0, 0.5]], "relaxed_in": "PBE", "starting_structure": "a measured one from the Crystallography Open Database", "before_relaxation": {"space_group": "P6/mmm", "cell": {"a": 5.413, "c": 4.2}, "sites": [["Sm", "1a", 0, 0, 0], ["Pd", "2c", "1/3", "2/3", 0], ["Al", "3g", 0.5, 0, 0.5]]}}, "values": {"volume_Å3_per_atom": 18.11, "density_g_per_cm3": 6.79, "formation_energy_eV_per_atom": -0.85, "band_gap_eV": 0.0, "magnetic_order_without_4f_moments": "none"}, "measured": ["Measured at an unlisted temperature: a = 5.413 Å and c = 4.200 Å (Physik (Berlin) 186, 661, 1993; COD 1522065). The relaxed volume is 2.0% larger."], "notes_on_the_results": {"notes": ["Relaxed SmPd₂Al₃: space group P6/mmm, 6 atoms in the primitive cell, 18.11 Å³ per atom, 6.79 g/cm³", "Neighbours: Sm has 6 Pd at 3.14 Å and 12 Al at 3.45 Å. Pd has 6 Al at 2.64 Å, 3 Sm at 3.14 Å and 3 Pd at 3.14 Å. Al has 4 Pd at 2.64 Å, 4 Al at 2.72 Å and 4 Sm at 3.45 Å [icosahedron].", "Formation energy: −0.850 eV per atom, from rhombohedral Sm (space group R-3m), fcc Pd (space group Fm-3m) and fcc Al (space group Fm-3m).", "Magnetism: no moments. No lower state came from starting with parallel spins. Sm's 4f moment is left out, since its 4f electrons are held in the core.", "Band gap (PBE): none, so it is a metal. The density of states at the Fermi level, averaged over about 0.1 eV, is 0.44 per eV per atom."]}, "run_times": {"this_calculation": ["The learned potential PET-OMat, first guess at the structure, which DFT may not use (6 atoms): 8 s on 4 vCPUs (AMD EPYC).", "Our DFT code, PBE single point, 5 runs (6 atoms): from 3 s (441 k-points, light settings) to 6 s (441 k-points, spin-polarised, light settings) on 4 vCPUs (AMD EPYC), summing to 23 s.", "Our DFT code, PBE relaxation, 2 runs (6 atoms): 14 s (441 k-points, 5 steps) and 17 s (972 k-points, 4 steps) on 4 vCPUs (AMD EPYC).", "Our DFT code, PBE single point with band energies (6 atoms, 441 k-points, bands at 171 k-points): 8 s on 4 vCPUs (AMD EPYC).", "Together these used 4.7 vCPU-minutes."]}}